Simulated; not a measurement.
{"formula": "Ba2RhCu", "space_group": "Amm2", "property": "relaxed structure and formation energy", "method": {"name": "r²SCAN", "program": "dft", "known_error": "On alloys and other crystals with few anions or none in our tests, it missed measured formation enthalpies by 0.05 eV per atom and volumes by 1.5% on average. Its competing phases and elements may have used any of our builds. Put on one zero, their energies agreed within 0.13 meV per atom in nine of ten, but about one magnetic run in fifty ended in another state."}, "notes": ["A learned potential took the relaxation's first steps, and DFT finished it. No distortion of lower symmetry was looked for, except any that an order of spins or orbitals brings, so the crystal may be unstable against one.", "The hull is built from a list of measured and predicted phases of these elements, in the same method. Most of those were relaxed by a learned potential and then loosely by DFT, which in a few left the potential's cell as it was.", "In our tests the cohesive energies of 22 transition metals missed by 0.4 eV per atom on average, and a compound carries its elements' errors in proportion.", "The states at the Fermi level are averaged over about 0.1 eV.", "A label such as Ba1 counts that element's sites, in the structure's order.", "The formation energy is relative to bcc Ba, fcc Rh and fcc Cu."], "structure": {"cell": {"a": 4.64, "b": 4.651, "c": 11.14}, "sites": [["Ba", "2a", 0, 0, 0], ["Ba", "2b", 0.5, 0, 0.2839], ["Rh", "2a", 0, 0, 0.6756], ["Cu", "2b", 0.5, 0, 0.5946]], "relaxed_in": "r²SCAN", "before_relaxation": {"source": "a calculated one from the Alexandria database", "space_group": "Amm2", "cell": {"a": 4.603, "b": 4.637, "c": 11.614}, "sites": [["Ba", "2a", 0, 0, 0], ["Ba", "2b", 0.5, 0, 0.2813], ["Rh", "2a", 0, 0, 0.6851], ["Cu", "2b", 0.5, 0, 0.5915]]}}, "values": {"formation_energy_eV_per_atom": -0.15, "energy_above_hull_meV_per_atom": 56, "cohesive_energy_eV_per_atom": 3.5, "band_gap_eV": 0.0, "states_at_fermi_level_per_eV_per_atom": 0.24, "unenhanced_sommerfeld_coefficient_mJ_per_K2_per_mol_of_atoms": 0.58, "density_g_per_cm3": 6.09, "volume_Å3_per_atom": 30.05, "magnetic_order": "none", "dimensions_of_bonding": 3, "is_polar": true, "nearest_neighbours_Å": {"Rh–Cu": 2.49, "Ba–Rh": 3.04, "Ba–Cu": 3.14}, "neighbours": {"Ba1": "3 Rh (2 at 3.04 and 1 at 3.61 Å, the nearest two 100° apart), 4 Cu at 3.45 Å and 6 Ba (2 at 3.92 and 4 at 4.07 Å)", "Ba2": "3 Cu (2 at 3.14 and 1 at 3.46 Å), 4 Rh at 3.50 Å and 6 Ba (2 at 3.92 and 4 at 4.07 Å)", "Rh": "2 Cu at 2.49 Å (138° apart) and 7 Ba (2 at 3.04, 4 at 3.50 and 1 at 3.61 Å)", "Cu": "2 Rh at 2.49 Å (138° apart) and 7 Ba (2 at 3.14, 4 at 3.45 and 1 at 3.46 Å)"}, "lowest_mixture_of_other_formulas": [{"formula": "Ba3Rh", "space_group": "C2/m", "share_of_atoms": 0.5, "formation_energy_eV_per_atom": -0.224, "structure_is_by_analogy": true}, {"formula": "BaRhCu2", "space_group": "R3m", "share_of_atoms": 0.5, "formation_energy_eV_per_atom": -0.121, "structure_is_from": "Alexandria"}], "energy_above_that_mixture_meV_per_atom": 22}, "notes_on_the_results": {"notes": ["The crystal lies 56 meV per atom above another structure of this formula, one from OQMD in space group P6_3/mmc. That structure has a formation energy of −0.206 eV per atom and 35.5 Å³ per atom, and is listed with 8 atoms in its primitive cell. On its own mesh of k-points, that structure's gap is zero in r²SCAN.", "No lower state came from starting with parallel or opposed spins.", "It has no gap, as the valence and conduction bands overlap, by at least 0.45 eV."]}, "run_times": {"relaxation_and_ground_state": ["The learned potential PET-MAD, first guess at the structure, which DFT may not use (4 atoms): 9 s on 4 vCPUs (AMD EPYC).", "r²SCAN single point, 9 runs: from 17 s (4 atoms, 256 k-points, light settings) to 67 s (8 atoms, 128 k-points, spin-polarised, light settings) on 4 vCPUs (Intel Xeon), summing to 5.1 min.", "r²SCAN relaxation (4 atoms, 320 k-points, 5 steps): 39 s on 4 vCPUs (Intel Xeon).", "r²SCAN relaxation (4 atoms, 1,728 k-points, 6 steps): 16 s on 16 vCPUs (AMD EPYC).", "r²SCAN single point with band energies, 2 runs (4 atoms, 420 k-points): 28 s (bands at 14 k-points) and 46 s (bands at 268 k-points) on 4 vCPUs (Intel Xeon).", "r²SCAN single point with band energies (4 atoms, 420 k-points, bands at 1,005 k-points): 10 s on 16 vCPUs (AMD EPYC).", "Together these used 36 vCPU-minutes."]}}